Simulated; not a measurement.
{"material": "amorphous SiO₂/largely crystalline HfO₂ with an oxide layer of 75% Ta and 25% Dy", "family": "dipole layers between amorphous silica and largely crystalline hafnia", "design": {"dopant": "Dy", "codopant": "Ta", "share": 75}, "added_cations_1e14_per_cm2": {"Dy": 1.81, "Ta": 5.44}, "method": "Learned potentials made this structure. NEP89 quenched the two films, and PET-MAD relaxed them, and then, with every mass set to 25 u, melted the middle of the stack at 5000 K, held it at 3200 K for 4.5 ps, cooled it to 1400 K in 9 ps and then to 100 K, and relaxed it. r²SCAN in our DFT code at 500 eV (PAW, Γ point, dipole correction) then relaxed it for up to 12 steps, towards 0.12 eV/Å. Atoms tagged 0 stayed where the potentials put them, and those tagged 2 moved as one body. The undoped stacks' and crystalline oxides' values were calculated beforehand in our DFT code, with the same PAW files. A threshold shift is the vacuum step of a blank, which is the same stack with a layer of HfO₂, less this stack's. The learned potential is poor for open 4f shells, so it melted Y in place of Dy, and only the DFT relaxation tells the two apart. There Dy is trivalent, with its 4f electrons held in the core, so their levels are left out of the gap.", "check_against_measurements": "This method missed its check: for six elements, differences between mean shifts were 0.32 V off, where 0.25 was allowed and predicting no change gives 0.44. That supports a large change's direction, and not its size. The other quantities are unchecked. Measured with Dy alone, in other stacks: about −0.25 V from a 1 nm cap, of which an unknown share reached the interface (Van Elshocht et al., Journal of Vacuum Science and Technology B 27, 209, 2009).", "limits": "There is no silicon channel, gate metal or fixed charge, and the layer was put at the interface by hand. The potentials have no explicit long-range electrostatics. PET-MAD's energies favour large dipoles more than r²SCAN's do, so it probably exaggerates differences between layers. The slab's free faces can set its gap. The melt's height is fixed by an assumed volume for each oxide, which the added thickness mostly repeats.", "note": "This is one small glass. Its step scatters from glass to glass by 0.6 to 1.2 V, depending on the layer, so only the mean of many is a prediction. A state's shares are as our DFT code divides it among the atoms, and another division would give other shares.", "caution": "Some of these results are doubtful; see the notes after them.", "zero_of_the_shifts": "The blank only adds HfO₂ to HfO₂, which should shift nothing, yet its vacuum step lies 0.26 ± 0.05 V from that of the stack with no layer, for an unknown cause. So the zero of these shifts is unsure by about that much, and those from the blank were mostly more negative than the measured ones. This layer's mean shift is negative from the blank and positive from the stack with no layer, so the calculation doesn't show which way it moves a threshold.", "threshold_shift_of_all_cells_V": {"mean": -0.129, "standard_error": 0.079, "cells": 127, "mean_from_the_stack_with_no_layer": 0.136}, "r2SCAN": {"vacuum_step_hafnia_less_silica_eV": -0.7, "slab_gap_eV": 3.685, "highest_filled_state_shares": {"O": 0.96, "Si": 0.0, "Hf": 0.04, "Dy": 0.0, "Ta": 0.0}, "lowest_empty_state_shares": {"O": 0.36, "Si": 0.01, "Hf": 0.04, "Dy": 0.01, "Ta": 0.58}, "threshold_shift_V": -1.224, "largest_force_left_eV_per_angstrom": 0.1, "dopants": {"Dy": {"effective_coordination_number": 5.79, "oxygen_bond_angstrom": 2.325, "share_of_its_oxygens_on_Si": 0.5, "share_of_its_oxygens_on_Hf": 0.5}, "Ta": {"effective_coordination_number": 4.78, "oxygen_bond_angstrom": 1.928, "share_of_its_oxygens_on_Si": 0.23, "share_of_its_oxygens_on_Hf": 0.62}}, "Si_O_Si_bridges": 43, "oxygens_on_one_Si": 10, "O_O_bonds": 0}, "structure_from_the_learned_potentials": {"cell_angstrom": [10.5, 10.5, 29.0], "elements": "O O O O O Si O Si O O O O Si O Si O Si O Si O O O O Si O Si Si Si O Si O O O Si O Si Si O Si Si O O Si O O Si O Si O O O O O O O Si Si O O O O Si O O O O O O Si O O Si O O O O Hf O Hf Hf Hf Hf O O O O O O O Hf O O O O O O Hf O Hf Hf O O O O O O Hf O O O O Hf O Hf O O O Hf O Hf O O O O Hf O O O O O Hf Hf Hf O O Hf Hf O O Hf O Hf Hf Hf O Dy O O O O O Ta O O O O Ta O O Dy O O Ta O Ta O O Ta Ta O", "tags": "11101000101010011001111111101001000111111101001000110011101000000100001011211122222121222121112122121111212211212121222222112212221211111211211211111111111111111111111111", "positions_angstrom": [[4.078, 1.833, 10.08], [2.607, 7.739, 9.709], [4.912, 10.038, 15.575], [7.817, 4.798, 7.774], [9.89, 4.52, 11.946], [1.522, 1.25, 6.023], [5.402, 3.393, 7.517], [4.64, 0.647, 6.154], [5.338, 9.944, 9.932], [2.52, 8.545, 5.203], [2.397, 2.469, 14.615], [1.077, 5.396, 6.504], [4.351, 0.507, 9.207], [9.558, 6.74, 7.735], [8.636, 4.002, 6.618], [9.004, 2.141, 11.288], [2.282, 7.539, 11.272], [3.071, 0.876, 5.909], [10.462, 2.067, 8.376], [3.458, 6.853, 12.132], [1.883, 3.628, 17.139], [7.451, 6.528, 9.592], [10.28, 10.294, 11.223], [10.085, 5.921, 11.182], [1.968, 8.991, 11.981], [0.63, 9.794, 12.521], [3.654, 6.568, 13.732], [1.106, 8.886, 5.92], [6.925, 5.711, 12.169], [4.436, 5.568, 5.522], [0.708, 10.421, 5.46], [0.442, 2.882, 9.736], [4.964, 9.688, 5.521], [10.241, 6.297, 6.316], [1.336, 2.779, 5.418], [6.255, 9.745, 11.223], [6.718, 5.755, 13.791], [5.589, 10.389, 12.523], [4.603, 3.231, 10.807], [9.096, 0.671, 10.56], [5.059, 5.727, 13.894], [9.784, 5.339, 9.698], [2.011, 4.146, 6.05], [9.408, 0.94, 8.99], [1.316, 8.785, 7.547], [4.153, 4.334, 8.002], [3.692, 3.733, 12.101], [5.995, 3.208, 5.993], [0.04, 7.7, 5.538], [4.352, 5.691, 7.143], [9.015, 7.066, 11.569], [8.69, 2.786, 16.795], [7.597, 3.036, 5.887], [9.241, 5.176, 5.648], [2.925, 10.249, 9.057], [10.333, 3.11, 11.24], [7.44, 6.871, 11.177], [9.753, 3.099, 7.359], [6.588, 8.192, 11.437], [5.626, 4.54, 5.128], [3.855, 8.33, 7.442], [4.02, 8.399, 5.812], [4.667, 7.1, 5.076], [5.421, 1.825, 5.389], [1.115, 1.322, 7.568], [7.663, 0.064, 10.992], [2.792, 3.655, 7.403], [5.012, 0.698, 7.738], [2.661, 8.774, 8.464], [3.067, 4.83, 5.008], [4.286, 4.366, 9.618], [8.626, 5.834, 8.704], [10.222, 8.751, 13.369], [5.699, 2.599, 17.808], [2.235, 1.958, 23.991], [9.061, 1.842, 14.053], [3.869, 5.076, 19.982], [5.896, 5.439, 20.296], [7.484, 8.356, 23.564], [2.233, 5.769, 22.469], [0.484, 8.357, 23.566], [0.485, 3.105, 23.566], [7.485, 6.883, 22.176], [9.179, 0.215, 20.336], [0.484, 9.607, 21.982], [3.569, 1.446, 17.123], [0.485, 1.634, 22.176], [5.735, 7.211, 23.99], [0.485, 4.357, 21.983], [7.832, 4.647, 19.852], [9.232, 9.65, 23.937], [0.493, 1.286, 18.49], [2.357, 0.298, 20.387], [10.279, 6.797, 15.293], [9.233, 1.958, 23.99], [9.227, 5.923, 20.315], [3.985, 8.356, 23.567], [7.483, 1.633, 22.176], [8.613, 0.687, 15.924], [5.734, 5.769, 22.468], [0.272, 4.017, 15.081], [2.047, 9.526, 18.116], [7.117, 5.134, 17.939], [4.573, 9.563, 18.073], [2.234, 7.209, 23.992], [4.807, 1.994, 13.779], [5.733, 0.52, 22.465], [9.234, 7.209, 23.991], [2.291, 6.884, 16.674], [2.611, 5.429, 14.366], [3.982, 4.355, 21.985], [0.545, 9.967, 19.799], [7.484, 9.606, 21.98], [0.457, 6.762, 19.544], [3.982, 9.606, 21.983], [3.683, 8.0, 14.429], [2.232, 9.651, 23.94], [2.233, 0.52, 22.467], [0.484, 6.884, 22.177], [9.234, 0.521, 22.465], [5.734, 1.96, 23.991], [5.733, 4.401, 23.942], [4.289, 7.257, 19.377], [1.828, 8.209, 20.161], [7.484, 3.105, 23.566], [3.984, 1.633, 22.177], [7.465, 0.108, 17.737], [3.984, 6.882, 22.18], [7.482, 4.356, 21.983], [2.231, 4.4, 23.943], [5.548, 0.588, 17.118], [9.234, 5.77, 22.467], [7.489, 9.781, 19.69], [7.953, 9.934, 14.391], [9.137, 3.304, 19.388], [3.57, 8.512, 16.491], [3.59, 9.264, 19.857], [9.234, 4.399, 23.939], [2.044, 5.648, 20.329], [1.78, 0.598, 16.971], [5.734, 9.651, 23.939], [10.34, 3.099, 17.867], [6.832, 3.548, 16.39], [3.984, 3.105, 23.567], [0.194, 5.422, 17.807], [6.899, 1.74, 13.016], [7.13, 4.376, 14.539], [1.218, 0.447, 13.453], [2.341, 9.857, 15.555], [9.948, 8.401, 19.163], [0.172, 1.335, 15.933], [5.818, 6.72, 18.309], [7.035, 7.914, 19.076], [0.878, 2.655, 12.361], [4.686, 3.807, 15.761], [6.763, 1.628, 15.584], [3.784, 3.52, 14.027], [5.349, 7.374, 16.684], [5.745, 10.493, 20.263], [3.685, 10.419, 13.837], [7.537, 7.038, 14.399], [3.462, 3.23, 19.4], [3.736, 3.356, 17.557], [9.464, 9.281, 16.249], [0.385, 2.338, 14.186], [4.411, 5.137, 18.007], [6.063, 2.919, 11.394], [1.017, 5.672, 16.014], [8.972, 8.359, 14.719], [1.026, 6.546, 11.386]]}, "structure_after_r2SCAN": {"cell_angstrom": [10.5, 10.5, 29.0], "elements": "O O O O O Si O Si O O O O Si O Si O Si O Si O O O O Si O Si Si Si O Si O O O Si O Si Si O Si Si O O Si O O Si O Si O O O O O O O Si Si O O O O Si O O O O O O Si O O Si O O O O Hf O Hf Hf Hf Hf O O O O O O O Hf O O O O O O Hf O Hf Hf O O O O O O Hf O O O O Hf O Hf O O O Hf O Hf O O O O Hf O O O O O Hf Hf Hf O O Hf Hf O O Hf O Hf Hf Hf O Dy O O O O O Ta O O O O Ta O O Dy O O Ta O Ta O O Ta Ta O", "tags": "11101000101010011001111111101001000111111101001000110011101000000100001011211122222121222121112122121111212211212121222222112212221211111211211211111111111111111111111111", "positions_angstrom": [[4.122, 1.794, 10.078], [2.604, 7.662, 9.642], [5.103, 9.811, 15.402], [7.817, 4.798, 7.774], [9.889, 4.45, 11.941], [1.522, 1.25, 6.023], [5.402, 3.393, 7.517], [4.64, 0.647, 6.154], [5.387, 9.894, 9.886], [2.52, 8.545, 5.203], [2.556, 2.318, 14.552], [1.077, 5.396, 6.504], [4.383, 0.473, 9.209], [9.558, 6.74, 7.735], [8.636, 4.002, 6.618], [9.085, 2.018, 11.29], [2.327, 7.426, 11.209], [3.071, 0.876, 5.909], [10.462, 2.067, 8.376], [3.493, 6.672, 12.023], [2.087, 2.895, 17.25], [7.466, 6.575, 9.55], [10.407, 10.202, 11.11], [10.077, 5.862, 11.191], [2.107, 8.901, 11.903], [0.756, 9.698, 12.412], [3.709, 6.436, 13.63], [1.106, 8.886, 5.92], [6.889, 5.591, 12.04], [4.436, 5.568, 5.522], [0.708, 10.421, 5.46], [0.446, 2.874, 9.724], [4.964, 9.688, 5.521], [10.241, 6.297, 6.316], [1.336, 2.779, 5.418], [6.335, 9.682, 11.155], [6.756, 5.577, 13.67], [5.726, 10.369, 12.446], [4.696, 3.186, 10.772], [9.186, 0.573, 10.506], [5.098, 5.569, 13.833], [9.759, 5.312, 9.702], [2.011, 4.146, 6.05], [9.432, 0.913, 8.944], [1.316, 8.785, 7.547], [4.153, 4.334, 8.002], [3.807, 3.662, 12.077], [5.995, 3.208, 5.993], [0.04, 7.7, 5.538], [4.352, 5.691, 7.143], [8.988, 6.986, 11.606], [8.832, 2.562, 16.64], [7.597, 3.036, 5.887], [9.241, 5.176, 5.648], [2.944, 10.224, 9.092], [10.37, 3.048, 11.244], [7.424, 6.814, 11.147], [9.753, 3.099, 7.359], [6.565, 8.12, 11.435], [5.626, 4.54, 5.128], [3.855, 8.33, 7.442], [4.02, 8.399, 5.812], [4.667, 7.1, 5.076], [5.421, 1.825, 5.389], [1.115, 1.322, 7.568], [7.778, -0.098, 10.872], [2.792, 3.655, 7.403], [5.012, 0.698, 7.738], [2.661, 8.774, 8.464], [3.067, 4.83, 5.008], [4.32, 4.337, 9.611], [8.626, 5.834, 8.704], [10.376, 8.633, 13.24], [5.952, 2.384, 17.69], [2.415, 1.732, 23.82], [9.222, 1.751, 13.958], [4.066, 4.908, 19.844], [6.085, 5.26, 20.118], [7.665, 8.13, 23.393], [2.413, 5.544, 22.298], [0.665, 8.131, 23.396], [0.665, 2.879, 23.396], [7.665, 6.657, 22.005], [9.35, -0.045, 20.183], [0.664, 9.381, 21.811], [3.9, 1.166, 16.99], [0.665, 1.408, 22.006], [5.916, 6.985, 23.82], [0.665, 4.131, 21.813], [8.003, 4.456, 19.684], [9.413, 9.424, 23.767], [0.522, 0.961, 18.319], [2.526, 0.092, 20.214], [10.331, 6.623, 15.062], [9.414, 1.732, 23.819], [9.419, 5.712, 20.128], [4.165, 8.13, 23.397], [7.664, 1.407, 22.005], [8.778, 0.49, 15.798], [5.914, 5.543, 22.298], [0.48, 3.805, 15.172], [2.353, 9.403, 17.946], [7.264, 4.937, 17.744], [4.845, 9.313, 17.919], [2.414, 6.983, 23.822], [4.937, 1.873, 13.691], [5.914, 0.294, 22.295], [9.414, 6.983, 23.821], [2.33, 6.831, 16.556], [2.658, 5.325, 14.3], [4.162, 4.129, 21.814], [0.715, 9.738, 19.621], [7.664, 9.38, 21.81], [0.665, 6.544, 19.358], [4.163, 9.38, 21.812], [3.734, 7.882, 14.287], [2.412, 9.425, 23.77], [2.414, 0.294, 22.296], [0.665, 6.658, 22.006], [9.415, 0.295, 22.294], [5.914, 1.734, 23.82], [5.914, 4.175, 23.772], [4.464, 7.056, 19.22], [2.019, 8.001, 19.958], [7.664, 2.879, 23.396], [4.165, 1.407, 22.007], [7.694, -0.094, 17.579], [4.164, 6.656, 22.009], [7.662, 4.13, 21.812], [2.412, 4.174, 23.773], [5.776, 0.332, 16.944], [9.415, 5.544, 22.297], [7.672, 9.543, 19.529], [8.108, 9.824, 14.161], [9.293, 3.112, 19.215], [3.684, 8.41, 16.367], [3.785, 9.074, 19.684], [9.414, 4.173, 23.769], [2.222, 5.421, 20.15], [1.995, 0.562, 16.894], [5.915, 9.425, 23.769], [10.494, 2.858, 17.706], [7.006, 3.36, 16.251], [4.165, 2.879, 23.397], [0.456, 5.141, 17.626], [7.038, 1.678, 12.961], [7.184, 4.153, 14.329], [1.338, 0.373, 13.317], [2.514, 9.822, 15.444], [10.161, 8.171, 18.918], [0.325, 1.094, 15.793], [5.958, 6.526, 18.108], [7.219, 7.698, 18.843], [0.982, 2.646, 12.314], [4.852, 3.618, 15.696], [6.923, 1.437, 15.415], [3.942, 3.386, 13.984], [5.418, 7.138, 16.495], [5.933, 10.268, 20.09], [3.817, 10.305, 13.734], [7.583, 6.846, 14.275], [3.835, 2.98, 19.369], [4.005, 3.047, 17.536], [9.511, 9.039, 16.056], [0.544, 2.17, 14.125], [4.511, 4.917, 17.857], [6.17, 2.851, 11.305], [1.115, 5.608, 15.814], [9.029, 8.206, 14.498], [1.019, 6.502, 11.355]]}, "notes_on_the_results": {"known_limit": "Where our DFT code holds a lanthanide's 4f shell in the core, it uses pslibrary's PAW files with an added f projector. That projector was set by agreement with VASP, so a repeat in VASP isn't wholly independent. "}, "run_times": ["melt and quench of 2 cells with the learned potential PET-MAD, 64 runs (170 atoms): 2,599 to 6,915 s each on 4 vCPUs (AMD EPYC, Intel Xeon).", "r²SCAN relaxation in our DFT code, 128 runs (170 atoms): 125 to 1,267 s each on 16 vCPUs (AMD EPYC, Intel Xeon).", "HSE06 single point in our DFT code, 4 runs (170 atoms): 543 to 1,200 s each on 16 vCPUs (AMD EPYC, Intel Xeon)."]}